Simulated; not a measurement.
{"what": "Modifying a surface, as before an etch: added HBr, on bare tetragonal SrTiO₃(001), TiO₂-ended", "coverage": "1 HBr molecule in the cell, which is 0.8 per nm², or 1/4 for each (1×1) cell of the unreconstructed face (a tetragonal cell, with twice the cubic one's area)", "series": "The coverage changes, through 1, 3, 6, 9 and 12 in the cell.", "method": "Plane-wave PAW DFT in our DFT code, with a smooth cutoff centred on 570 eV, a Γ-centred 2×2 mesh, a dipole correction, and Gaussian smearing of 0.02 eV, extrapolated to zero. Slabs and gases were relaxed in r²SCAN+rVV10. RPBE, rev-vdW-DF2 and HSE06 are single points on the r²SCAN+rVV10 structures and lattice, and of those only rev-vdW-DF2 has dispersion. The cell keeps the untreated lattice, so a modified layer can be strained. Energies have no zero-point, thermal or spin–orbit terms, and none is a barrier. Each slab's energy had a search for lower electronic states, spin-polarised ones included (a lighter one in HSE06). Each gas is the lowest of a few shapes, in each functional's own lowest spin, which needn't be the measured ground state.", "starting_surface": "Sr₁₆Ti₂₄O₆₄, over 121.1 Å². The slab was cut from the bulk crystal, with 5 planes, of which the lowest 2 are held. Its back is bare and relaxed. This slab is the plain cut of the crystal's low-temperature form, and leaves out any reconstruction of the real face.", "search": "Basin hopping with short anneals, on the learned potentials PET-MAD-XS and PET-MAD-S (1.6), which have no spin, tried 3,799 structures, with the added atoms on the surface, in its bonds and beneath it. The lowest structures with other added elements were also tried here, first on a learned potential. The surface's own atoms could move, but none was added or lost. A structure didn't count if a molecule had come off (but for a hydride that hydrogen bonds hold), if two like added atoms had bonded, if one lay among the held atoms, or if it stood over 6 Å above the starting top. DFT calculated 10 of them and relaxed 10, with PET-MAD-S choosing the optimiser's steps. The lowest in this cell needn't be the real surface's form, nor one that it can reach.", "known_errors": "This surface's values haven't been checked against measurements. On elemental metals, r²SCAN+rVV10 overbound 14 measured adatoms by a mean 12% of their bonds (0.41 eV), and RPBE erred by 5%. Against nine measured enthalpies of reactions among main-group gases, the bare electronic energies were off by a mean 2% (0.16 eV) in r²SCAN+rVV10, 8% in RPBE, 5% in rev-vdW-DF2 and 2% in HSE06. Against four of tungsten's fluorides, which also lack spin–orbit coupling, r²SCAN+rVV10 overbound by a mean 7% (0.9 eV). Removal energies haven't been checked against measurements, and aren't etch rates. They can jump by several eV between coverages, with how well the hole heals. Of about 1,600 whose remaining atoms another calculation also reached, a fifth were over 10% lower with the rest in its lowest known form. RPBE's removal energies can be far below the others'. In one test each on Si, TiN and HfO₂, relaxing the slabs in RPBE at its own volume raised them by 1, 5 and 19% (up to 0.65 eV), which closed under a fifth of that difference. A second search, twice as hard and from another seed, ended over 0.05 eV a cell above or below the first in 3 of 78 plain overlayers, and in 33 of 76 rebuilt layers. Those 33 differed by a median 3% of the mean reaction energy (0.04 eV), and four by over 10%. On the same structures and one k-point, VASP differed from our DFT code by a mean 0.7% in both 173 reaction energies (0.01 eV) and 100 removal energies (0.03 eV).", "lowest_structure_in_r²SCAN+rVV10": "The added atoms lie on the surface, and break none of its back bonds. Still whole: 0 of the 1 HBr.", "reaction_energies_eV (negative is downhill)": [{"reaction": "HBr(g) → HBr(surface, split or whole)", "mean_from_the_starting_surface": {"r²SCAN+rVV10": -2.0, "RPBE": -1.43, "rev-vdW-DF2": -1.78, "HSE06": -1.78}, "methods_on_its_sign": "they agree"}], "the_modified_layer": {"about": "All in r²SCAN+rVV10, as means over each group. For the surface's own atoms, two numbers are the values before and after the modification. Bonds are judged by distance. A back bond joins two of the starting surface's atoms, other than H and terminal groups, and counts as broken once it's 25% longer or another atom has gone into it. ICOHP (more negative for a stronger covalent bond, and not a bond energy) and the bond order ICOBI come from our DFT code's own, still provisional projection, and compare only between bonds of the same elements. Bader's charges are left out where their basins are in doubt. Löwdin's depend on the projection, and show only trends. An H on an anion can lie near enough to Sr to count as bonded to it, here and in the removals, which is only a contact.", "added_atoms": [{"atoms": "1 Br, bonded to 1 Ti", "height_over_those_Å": 2.41, "Bader_charge_e": -0.59, "Löwdin_charge_e": -0.37, "Br–Ti": {"length_Å": 2.419, "ICOHP_eV": -3.99, "ICOBI": 0.9}}, {"atoms": "1 H, bonded to 1 O", "height_over_those_Å": 0.33, "Bader_charge_e": 0.59, "Löwdin_charge_e": 0.39, "H–O": {"length_Å": 0.969, "ICOHP_eV": -9.45, "ICOBI": 0.78}}], "lowest_and_highest_added_atom_over_the_starting_top_Å": [0.77, 2.6], "mean_distance_to_the_nearest_like_added_atom_Å": {"H": 11.0, "Br": 11.0}, "the_surface's_atoms": [{"atoms": "1 O, bonded to 1 H of the added atoms", "rise_Å": 0.45, "Bader_charge_e": [-1.25, -1.3], "change_of_Löwdin_charge_e": 0.03, "back_bonds_an_atom": {"before": 4.0, "kept": 4.0}, "kept_back_bonds": {"to": "Sr, Ti", "length_Å": [2.309, 2.605], "ICOHP_eV": [-2.64, -1.51], "ICOBI": [0.407, 0.209]}}, {"atoms": "1 Ti, bonded to 1 Br of the added atoms", "rise_Å": 0.28, "Bader_charge_e": [2.29, 2.28], "change_of_Löwdin_charge_e": -0.04, "back_bonds_an_atom": {"before": 5.0, "kept": 5.0}, "kept_back_bonds": {"to": "O", "length_Å": [1.929, 2.012], "ICOHP_eV": [-4.84, -3.99], "ICOBI": [0.776, 0.613]}}], "broken_back_bonds_in_the_cell": 0}, "levels_eV": {"about": "The edges are the highest filled and lowest empty levels on the mesh, from the vacuum over the top face. The whole slab's are often states of its untreated back, so the upper half's take only levels with a third or more of their weight above about the starting slab's middle, and can jump by 1 eV or more as a level crosses that share. They are a thin slab's, which may be surface states, and aren't the bulk's ionisation energy or electron affinity.", "edges": {"r²SCAN+rVV10": {"before": {"whole_slab": [-5.5, -3.78], "upper_half": [-5.5, -3.78]}, "after": {"whole_slab": [-6.17, -4.46], "upper_half": [-6.44, -4.46]}}, "HSE06": {"before": {"whole_slab": [-6.16, -3.3], "upper_half": [-6.16, -3.3]}, "after": {"whole_slab": [-6.87, -4.01], "upper_half": [-7.13, -4.01]}}}, "rise_of_the_vacuum_level_over_the_held_atoms'_potential": {"r²SCAN+rVV10": 0.66, "RPBE": 0.66, "rev-vdW-DF2": 0.6, "HSE06": 0.7}}, "other_structures": {"others_that_r²SCAN+rVV10_relaxed_to_within_0.01_to_0.2_eV_a_cell": 8}, "structure": {"about": "Relaxed in r²SCAN+rVV10, in Cartesian Å, and without its 40 deepest atoms.", "cell": [[11.005, 0.0, 0.0], [0.0, 11.005, 0.0], [0.0, 0.0, 27.0]], "added": ["Br 8.33 2.77 12.39", "H 2.16 10.44 10.55"], "others": ["O 1.52 9.80 10.22", "Ti 8.15 2.72 9.97", "O 1.38 1.43 9.82", "O 4.14 9.67 9.81", "O 6.90 9.70 9.79", "O 6.86 6.93 9.79", "O 1.35 7.01 9.78", "O 4.11 1.42 9.78", "O 1.40 4.22 9.78", "O 4.16 4.17 9.77", "O 9.60 6.90 9.76", "O 9.72 9.63 9.76", "O 4.11 6.90 9.75", "O 6.88 1.43 9.73", "O 6.89 4.17 9.72", "Ti 2.77 8.13 9.71", "Ti 10.87 0.04 9.71", "Ti 5.50 10.92 9.70", "Ti 2.74 2.68 9.70", "Ti 8.24 8.15 9.69", "Ti 10.98 5.41 9.69", "Ti 5.49 5.42 9.68", "O 9.67 4.16 9.68", "O 9.63 1.37 9.66", "Sr 5.53 2.70 7.94", "Sr 10.96 2.73 7.94", "Sr 8.21 0.00 7.94", "Sr 8.25 5.42 7.94", "Sr 5.51 8.22 7.92", "Sr 2.73 5.45 7.91", "Sr 10.98 8.21 7.89", "O 0.13 10.94 7.88", "O 2.68 8.37 7.88", "Sr 2.76 10.99 7.87", "O 2.74 2.77 7.85", "O 5.49 11.00 7.85", "O 8.23 8.27 7.85", "O 5.50 5.53 7.85", "O 0.03 5.56 7.84", "O 8.23 2.78 7.82", "Ti 8.25 2.68 5.98", "O 4.22 7.03 5.93", "O 9.76 1.49 5.93", "O 9.52 9.77 5.93", "O 4.23 1.51 5.91", "O 9.53 4.27 5.90", "O 4.01 4.27 5.90", "O 4.01 9.77 5.90", "O 9.73 7.02 5.89", "O 1.27 4.05 5.89", "Ti 10.98 10.93 5.89", "Ti 8.25 8.17 5.89", "Ti 10.99 5.42 5.89", "Ti 2.75 8.19 5.89", "O 6.76 9.55 5.89", "Ti 2.75 2.68 5.89", "O 1.48 6.81 5.89", "O 6.75 4.06 5.89", "Ti 5.49 5.42 5.89", "O 6.97 1.28 5.89", "Ti 5.50 10.93 5.88", "O 1.49 1.30 5.88", "O 6.98 6.80 5.88", "O 1.27 9.55 5.85"]}, "run_times": ["r²SCAN+rVV10 relaxation of the starting surface in our DFT code, with other functionals' single points (104 atoms): 1,175 s on 16 vCPUs (Intel Xeon).", "r²SCAN+rVV10 relaxations of a gas in our DFT code, with other functionals' single points (2 atoms): 320 s on 8 vCPUs (AMD EPYC).", "relaxations with the treatment undone, on the learned potential PET-MAD-S (1.6): 40 s on 16 vCPUs (Intel Xeon 6975P-C).", "HSE06 single points in our DFT code, from r²SCAN+rVV10's states, 2 runs (104 to 106 atoms): 48 to 51 s each on one H100.", "basin hopping on the learned potentials PET-MAD-XS and PET-MAD-S (1.6), 2 runs (106 atoms): 1,021 to 1,078 s each on 16 vCPUs (AMD EPYC, Intel Xeon).", "r²SCAN+rVV10 relaxations of a coverage's candidates in our DFT code, with other functionals' single points (106 atoms): 3,561 s on 16 vCPUs (AMD EPYC 9755).", "relaxations with a learned potential, and not DFT, 2 runs (106 atoms): 2 s each on one shared H100.", "a look for atoms to remove, on the learned potential PET-MAD-S (1.6): 1 s on 16 vCPUs (Intel Xeon 6975P-C)."]}